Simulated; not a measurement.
{"what": "The passage of one Mo atom through monolayer 1H-TaS₂ with one Ta vacancy.", "series": ["Metals through monolayer 1H-TaS₂ with one Ta vacancy (the metal changes)", "Mo through openings in monolayer 1H-TaS₂ (the opening changes)", "Mo through sheets with one metal vacancy (the sheet changes)"], "method": "Plane-wave PAW DFT in our DFT code, with a smooth cutoff about 450 eV, Gaussian smearing of 0.1 eV, a dipole correction and a search for lower electronic states at each minimum and top. Structures, and every value that names no other method, are from rev-vdW-DF2 on a shifted 2×2 k-mesh, at its own lattice constant. The values of r²SCAN+rVV10, RPBE are single points at those structures, and not their own minima or saddles. RPBE has no dispersion. In our tests r²SCAN+rVV10 made cells of this sheet magnetic with no guest, which is probably false and makes that method's values noisy. Each value under energies includes the change that rev-vdW-DF2 gave on a shifted 4×4 k-mesh. The periodic cell is neutral, with one guest, and the sheet free-standing, with no substrate, metal film or field. Energies are static, with no zero-point or thermal terms, and with collinear spin and no spin–orbit coupling.", "search": "The learned potential PET-MAD-S 1.6 proposed the structures: it dropped the atom on up to ten spots of each face (or of one, where they're alike) and put it at 16 random places in the sheet, all within 2.5 Å of the defect's middle. The minima and tops given here were then relaxed in rev-vdW-DF2, with every atom free and the cell fixed, the tops by a climbing elastic band. The atom was also dropped into the widest channel in rev-vdW-DF2 itself. The path is the lowest over all those hops, which may be joined through copies by symmetry. Hops that looked far lower than the highest weren't climbed. No path was tried on which the atom stays behind in place of one of the sheet's, so a lower route may exist.", "lab_check": "The barriers are unchecked, as we found no measured one for a metal's passage through a known opening. Against related measurements, mostly on supported sheets or bulk crystals, r²SCAN+rVV10 missed two of our marks. Taking a top under the free atom's energy plus 0.3 eV as passable, it gave 4 of 5 reported outcomes (3 of them inferred with DFT's help), but not the only one that was blocked, Au at bilayer silica. For K on graphene it gave a binding 46% (0.46 eV) stronger, and a height just over 7% lower, than those on graphite, against marks of 25% and 7%. It met our marks on 6 bond lengths in graphene's holes (1.2% off on average; 4 are EXAFS fits of N-doped carbon powders) and on adatoms' sites and magnetism (5 of 6 right, but not Co's site).", "known_errors": "The search can miss a lower path or minimum. A second one, with other random starts and twice the effort, moved 5 of 58 random cases' barriers by over 0.1 eV: one down by 0.4 eV (53%), and four up by 8 to 14%. Another learned potential led DFT to a barrier over 0.1 eV lower in 2 of 27 (by 4 to 5%), and to such a deeper minimum in 1 of 28 (by 7% of its binding). Cells about twice as large moved 10 barriers by 0.05 eV on average (1.5% of their mean, but 45% of the smallest), and their binding energies by up to 7%, though the cases that depend most on the k-mesh weren't among them. In 4 cases VASP, on the same structures, differed by up to 0.02 eV in the barrier (at most 8%) and up to 0.13 eV in the binding energy (29% of that one).", "definitions": "A minimum counts if the guest has pulled none of the sheet's atoms from its place and lies within 3.3 Å of the defect's axis, or else only where no other was found. A landing is the lowest such one that an atom dropped from that side relaxed into, which can lie within the sheet, or at which the proposed paths stopped at over 2.1 Å from the middle on that side, if the way from there has the same top. A barrier is the path's top over that landing, so it leaves out the energy to get away again afterwards. The binding energy is the free atom's and the empty sheet's, less that of the deepest minimum that counts, which needn't lie on the path. A height is over the sheet's middle plane, as that lies about the atom. The solid metal is bcc Mo.", "empty_sheet": {"cell": "S32Ta15", "unstrained_lattice_constant_A": 3.325, "faces_are_alike": true, "widest_straight_channel_radius_to_the_nuclei_A": 1.86, "cell_moment_muB": {"rev-vdW-DF2": 0.0, "r²SCAN+rVV10": 0.96, "RPBE": 0.0}, "work_function_of_the_upper_face_eV": 5.86, "about": "This is the lowest form that was found from starts near the plain cut. One whose atoms have hopped to other sites could be lower.", "largest_move_as_the_opening_relaxed_A": 0.86}, "free_atom_moment_muB": {"rev-vdW-DF2": 6.0, "r²SCAN+rVV10": 6.0, "RPBE": 6.0}, "outcome": "From above the atom relaxes as far as it does from below, so no barrier was found on the way in. What holds it back is the depth of its minimum. Another drop stopped further out, at a height of 2.2 Å and 5.8 eV higher in rev-vdW-DF2, and the hop in from there wasn't climbed. In rev-vdW-DF2 the opening holds the atom 6.7 eV more tightly than the perfect sheet does, so getting away costs more than passing.", "energies": {"barrier_from_above_eV": {"rev-vdW-DF2": 0.0}, "binding_energy_eV": {"rev-vdW-DF2": 11.71, "r²SCAN+rVV10": 11.17, "RPBE": 10.58}, "deepest_minimum_over_the_solid_metal_eV": {"rev-vdW-DF2": -4.95}, "deepest_minimum_over_an_adatom_on_the_perfect_sheet_eV": {"rev-vdW-DF2": -6.7, "r²SCAN+rVV10": -7.36, "RPBE": -6.73}}, "agreement": {"binding_energy": "The 3 functionals span 1.13 eV (10% of rev-vdW-DF2's value), and agree on the sign."}, "landing_from_above": {"height_A": 0.0, "nearest_neighbours_A": {"S": [2.46, 2.46, 2.46, 2.46, 2.46, 2.46], "Ta": [3.23, 3.23, 3.25, 3.25, 3.26, 3.26]}, "guest_hirshfeld_moment_muB": 0.0, "guest_bader_charge_e": 1.1, "sheet_bonds_opened": ["S–S from 2.12 to 3.16 Å", "S–S from 2.13 to 3.17 Å"], "largest_move_of_a_sheet_atom_A": 0.86, "cell_moment_muB": {"rev-vdW-DF2": 0.0, "r²SCAN+rVV10": 1.23, "RPBE": 0.24}, "work_function_of_the_upper_face_eV": 6.1}, "structures": {"about": "Cartesian positions in Å, from rev-vdW-DF2, of the guest and of 24 of the sheet's atoms about its way.", "cell": [[13.302, 0.0, 0.0], [-6.651, 11.52, 0.0], [0.0, 0.0, 17.0]], "empty": ["S 1.64 -0.95 1.35", "S 1.39 -0.86 -0.76", "Ta -1.85 3.03 -0.14", "S -0.05 1.65 0.78", "S 0.00 1.89 -1.33", "S -1.63 4.79 1.53", "Ta 1.71 -3.12 0.14", "S 3.33 -3.81 -1.53", "Ta 3.54 0.04 0.10", "S 4.96 -0.98 -1.55", "Ta 1.81 3.04 -0.10", "S 3.31 1.97 1.58", "S 3.36 1.88 -1.58", "S 1.63 4.79 1.55", "S -4.95 -0.94 1.52", "S -3.30 -3.82 -1.52", "Ta -3.27 -0.07 -0.10", "S -1.78 -1.04 1.64", "S -1.80 -1.02 -1.65", "S -3.28 1.90 1.48", "S -3.36 1.91 -1.67", "Ta -1.69 -2.81 0.10", "S -0.03 -3.86 1.66", "S 0.01 -3.79 -1.48"], "landing_from_above": ["Mo 0.00 0.00 0.00", "S 1.62 -0.94 1.58", "S 1.62 -0.94 -1.58", "Ta -1.59 2.82 0.00", "S 0.00 1.88 1.59", "S 0.00 1.88 -1.59", "S -1.67 4.78 1.55", "Ta 1.63 -2.81 0.00", "S 3.30 -3.82 -1.56", "Ta 3.25 -0.01 0.00", "S 4.96 -0.95 -1.56", "Ta 1.62 2.83 0.00", "S 3.32 1.92 1.56", "S 3.32 1.92 -1.56", "S 1.67 4.78 1.57", "S -4.98 -0.95 1.55", "S -3.30 -3.84 -1.57", "Ta -3.24 -0.03 0.00", "S -1.62 -0.94 1.59", "S -1.62 -0.94 -1.59", "S -3.33 1.92 1.54", "S -3.33 1.92 -1.54", "Ta -1.64 -2.81 0.00", "S 0.00 -3.84 1.56", "S 0.00 -3.84 -1.56"]}, "run_times": ["relaxation with rev-vdW-DF2 in our DFT code (3 atoms): 9 s on 8 vCPUs (AMD EPYC).", "starting structures, relaxed by the learned potential PET-MAD-S 1.6 (47 atoms): 48 s on 4 vCPUs (AMD EPYC).", "rev-vdW-DF2 relaxations in our DFT code, with searches for lower electronic states, 25 runs (47 to 48 atoms): 83 to 574 s each on 16 vCPUs (AMD EPYC).", "a search for resting places and paths, by the learned potential PET-MAD-S 1.6 (48 atoms): 99 s on 8 vCPUs (AMD EPYC).", "single points in our DFT code, with searches for lower electronic states, by rev-vdW-DF2, r²SCAN+rVV10, RPBE, 3 runs (1 to 48 atoms): 28 to 2,114 s each on 16 vCPUs (AMD EPYC).", "rev-vdW-DF2 relaxation of the solid metal in our DFT code (1 atoms): 11 s on 8 vCPUs (AMD EPYC)."]}